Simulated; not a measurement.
{"formula": "K2FeF5", "space_group": "C2/m", "property": "electronic permittivity and Born charges", "method": {"name": "HSE06 perturbation theory, with the ions held, on the structure from r²SCAN+U (U = 2.5 eV on Fe), in its magnetic order", "program": "dft", "known_error": "In our tests of HSE06 on 15 magnetic insulators, beside four in which it gave no value or didn't finish, the electronic permittivity was typically 6% from the measured one, and no crystal's mean error was much over 10%, except in two compounds of Eu, whose values were 20 and 51% too high."}, "notes": ["The indices and the reflectance, at normal incidence, hold well below the gap and above the vibrations, and the polarisability is by Clausius and Mossotti's relation. A single permittivity is a mean over directions, and the single index and the reflectance follow from the mean electronic permittivity. The principal indices are listed lowest first, and the birefringence is their spread.", "Tensors have x along a and y in the plane of a and b, and a Born tensor is that of the atom at its site's listed position, with a row for each direction of the field. An element's sites are numbered in the structure's order.", "The structure's stability wasn't tested in HSE06.", "The remaining notes are on the crystal's structure and ground state.", "In our tests on five chlorides and bromides, the gap in r²SCAN with a U was up to 1.5 eV too narrow. We have tested no fluoride, whose gap may be several eV too narrow.", "r²SCAN+U can choose the wrong magnetic order, or give one to a crystal that really has none."], "values": {"electronic_permittivity": 2.15, "refractive_index": 1.47, "principal_refractive_indices": [1.459, 1.467, 1.476], "birefringence": 0.017, "reflectance_below_the_gap": 0.036, "electronic_polarisability_Å3_per_formula_unit": 7.89, "electronic_permittivity_tensor": [[2.14, 0, -0.01], [0, 2.18, 0], [-0.01, 0, 2.13]], "born_charges_e": [{"site": "K1", "mean": 1.22, "tensor": [[1.25, 0, 0.09], [0, 1.23, 0], [0.13, 0, 1.18]]}, {"site": "K2", "mean": 1.19, "tensor": [[1.26, 0, -0.09], [0, 1.15, 0], [-0.14, 0, 1.16]]}, {"site": "Fe", "mean": 3.23, "tensor": [[3.07, 0, -0.04], [0, 3.42, 0], [-0.03, 0, 3.2]]}, {"site": "F1", "mean": -1.21, "tensor": [[-0.69, 0.01, -0.02], [0.02, -1.52, 0.74], [-0.04, 0.68, -1.42]]}, {"site": "F2", "mean": -1.12, "tensor": [[-1.64, 0, -0.08], [0, -0.88, 0], [0.04, 0, -0.85]]}, {"site": "F3", "mean": -1.1, "tensor": [[-1.62, 0, 0.13], [0, -0.86, 0], [0, 0, -0.83]]}, {"site": "F4", "mean": -1.1, "tensor": [[-0.81, -0.03, 0], [-0.01, -1.26, -0.37], [0.02, -0.4, -1.22]]}]}, "structure": {"cell": {"a": 13.051, "b": 5.716, "c": 7.259, "beta": 118.4}, "sites": [["K", "4i", 0.0276, 0, 0.7542], ["K", "4i", 0.3329, 0, 0.7282], ["Fe", "4i", 0.313, 0, 0.2224], ["F", "4e", 0.25, 0.25, 0], ["F", "4i", 0.1576, 0, 0.1937], ["F", "4i", 0.4438, 0, 0.1708], ["F", "8j", 0.1357, 0.2579, 0.5748]], "relaxed_in": "r²SCAN+U (U = 2.5 eV on Fe)", "starting_structure": "a measured one from the Crystallography Open Database"}, "ground_state": {"method": "r²SCAN+U", "program": "dft", "energy_above_hull_meV_per_atom": 0, "magnetic_order": "antiferromagnetic"}, "run_times": {"this_property": ["HSE06 single point (16 atoms, 12 k-points, spin-polarised): 24 s on 16 vCPUs (AMD EPYC).", "HSE06 DFPT permittivity and Born charges with their ground state (16 atoms, 12 k-points, further k-points of its own for the field's response, spin-polarised): 3.5 min on 16 vCPUs (AMD EPYC).", "Together these used 63 vCPU-minutes."]}}